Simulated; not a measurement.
{"property": "core-level binding energies and their shifts (XPS)", "molecule": "La(iPrCp)3", "molecule_name": "tris(isopropylcyclopentadienyl)lanthanum", "structure_from": "One conformer of a single free molecule, which r²SCAN+rVV10 in our DFT code relaxed from the learned potential OrbMol's. Some such vapours are largely dimers, and some of these compounds may never have been made.", "series": ["Core levels of compounds of La, as free molecules, changing the ligands"], "definition": "A binding energy is the energy that takes one electron out of that atom's core shell, with the other electrons relaxed and the nuclei held, as in the main line of an X-ray photoelectron spectrum (XPS). It counts from the vacuum level. A shift is this line less the other, so that a positive one is a higher binding energy. Its initial-state part is the change in the depth of the shell's Kohn–Sham level without a hole, and its final-state part is the rest, which is negative where the hole is better screened. Satellites, multiplets and vibrations are left out.", "method": "Plane-wave PAW DFT in VASP 6.6.1, in r²SCAN, HSE06, RPBE and PBEsol, all on that one structure, with a cutoff of 450 eV, real-space projectors, Gaussian smearing of 0.05 eV and a cube 21 Å wide, with the Coulomb kernel cut off. The PAW files are La, C and H. Each energy is the difference of two self-consistent total energies, with and without the hole (ΔSCF). The hole is spherical and has no spin, and the rest of the core is frozen. The runs have no spin. The electron leaves the molecule. With a hole the bands' fillings are held, with few or no empty bands, so VASP's warnings of too few bands and of their order are expected. The energy is minimised until a step gains under 3 meV, or for at most 40 steps (twice, if those still gain over 30), in PBEsol from the ground state's orbitals, and then in each other functional from the last one's. That aims at the state which grows out of the ground state, though where the hole pulls an empty level down, electrons can drift into it. Charges are Bader's, from critic2, and count the hole's own. They're only a rough guide to a shift, since a hole makes its atom's basin swell, and the border between two atoms of one element moves easily.", "scale": "The calculation gives only differences, so each functional is made to match one measured line of each element, which no shift depends on: C 1s at 290.84 eV in CH4 gas (as given by Wang and Chong, 2025).", "known_errors": "Our lab check was on free molecules. r²SCAN missed 90 measured shifts between two gases or two atoms of one by 0.14 eV on average, or 7% of their mean size (HSE06 by 0.16 eV, RPBE by 0.21 eV and PBEsol by 0.17 eV), and by 0.8 at most, and had the right sign in 86 of the 86 of 0.2 eV or more. That met our own marks. It didn't cover all of this molecule's elements. On the molecules by which we chose the PAW files, r²SCAN's shifts differed on average from those of all-electron PySCF, whose whole core relaxes, by 0.05 eV for C (1%; 10 molecules; 0.03 eV in the final-state part alone). A line also depends on its structure: bonds 0.02 Å shorter moved one molecule's Hf 4f by 0.22 eV.", "not_calculated": "La's line, which charge transfer splits in two.", "lines": [{"line": "C 1s", "atom": "C1", "which_is": "C bonded to H, 2 C and La", "atoms_like_it_with_itself": 6, "bond_lengths_ang": {"H": [1.08], "C": [1.41, 1.41], "La": [2.85]}, "binding_energy_eV": {"r²SCAN": 289.18, "HSE06": 289.23, "RPBE": 289.09, "PBEsol": 289.29}, "shifts": [{"from": "free CH4's C bonded to 4 H", "eV": {"r²SCAN": -1.66, "HSE06": -1.61, "RPBE": -1.75, "PBEsol": -1.55}, "initial-state_part_in_r²SCAN_eV": 0.23, "final-state_part_in_r²SCAN_eV": -1.89}], "in_r²SCAN": {"bader_charge_without_and_with_the_hole_e": [-0.12, -1.26], "range_of_the_like_atoms'_initial-state_shifts_from_this_one_eV": [-0.03, 0.06]}}, {"line": "C 1s", "atom": "C2", "which_is": "C bonded to 3 C and La", "atoms_like_it_with_itself": 3, "bond_lengths_ang": {"C": [1.41, 1.42, 1.51], "La": [2.84]}, "binding_energy_eV": {"r²SCAN": 289.38, "HSE06": 289.45, "RPBE": 289.29, "PBEsol": 289.53}, "shifts": [{"from": "free CH4's C bonded to 4 H", "eV": {"r²SCAN": -1.47, "HSE06": -1.39, "RPBE": -1.55, "PBEsol": -1.31}, "initial-state_part_in_r²SCAN_eV": 0.5, "final-state_part_in_r²SCAN_eV": -1.97}], "in_r²SCAN": {"bader_charge_without_and_with_the_hole_e": [-0.12, -1.25], "range_of_the_like_atoms'_initial-state_shifts_from_this_one_eV": [-0.05, 0.0]}}, {"line": "C 1s", "atom": "C3", "which_is": "C bonded to H and 3 C", "atoms_like_it_with_itself": 3, "bond_lengths_ang": {"H": [1.1], "C": [1.51, 1.52, 1.53]}, "binding_energy_eV": {"r²SCAN": 290.58, "HSE06": 290.62, "RPBE": 290.49, "PBEsol": 290.65}, "shifts": [{"from": "free CH4's C bonded to 4 H", "eV": {"r²SCAN": -0.26, "HSE06": -0.22, "RPBE": -0.35, "PBEsol": -0.19}, "initial-state_part_in_r²SCAN_eV": 1.04, "final-state_part_in_r²SCAN_eV": -1.3}], "in_r²SCAN": {"bader_charge_without_and_with_the_hole_e": [0.1, -1.04], "range_of_the_like_atoms'_initial-state_shifts_from_this_one_eV": [-0.18, 0.01]}}, {"line": "C 1s", "atom": "C4", "which_is": "C bonded to 3 H and C", "atoms_like_it_with_itself": 4, "bond_lengths_ang": {"H": [1.09, 1.09, 1.09], "C": [1.53]}, "binding_energy_eV": {"r²SCAN": 290.16, "HSE06": 290.18, "RPBE": 290.09, "PBEsol": 290.17}, "shifts": [{"from": "free CH4's C bonded to 4 H", "eV": {"r²SCAN": -0.68, "HSE06": -0.66, "RPBE": -0.75, "PBEsol": -0.67}, "initial-state_part_in_r²SCAN_eV": 0.32, "final-state_part_in_r²SCAN_eV": -1.0}], "in_r²SCAN": {"bader_charge_without_and_with_the_hole_e": [0.14, -1.12], "range_of_the_like_atoms'_initial-state_shifts_from_this_one_eV": [-0.15, 0.03]}}, {"line": "C 1s", "atom": "C5", "which_is": "C bonded to 3 H and C", "atoms_like_it_with_itself": 2, "bond_lengths_ang": {"H": [1.09, 1.09, 1.1], "C": [1.53]}, "binding_energy_eV": {"r²SCAN": 290.34, "HSE06": 290.36, "RPBE": 290.25, "PBEsol": 290.33}, "shifts": [{"from": "free CH4's C bonded to 4 H", "eV": {"r²SCAN": -0.5, "HSE06": -0.48, "RPBE": -0.59, "PBEsol": -0.51}, "initial-state_part_in_r²SCAN_eV": 0.7, "final-state_part_in_r²SCAN_eV": -1.2}], "in_r²SCAN": {"bader_charge_without_and_with_the_hole_e": [-0.02, -1.12]}}, {"line": "C 1s", "atom": "C6", "which_is": "C bonded to H, 2 C and La", "atoms_like_it_with_itself": 6, "bond_lengths_ang": {"H": [1.08], "C": [1.41, 1.41], "La": [2.83]}, "binding_energy_eV": {"r²SCAN": 289.29, "HSE06": 289.34, "RPBE": 289.19, "PBEsol": 289.39}, "shifts": [{"from": "free CH4's C bonded to 4 H", "eV": {"r²SCAN": -1.55, "HSE06": -1.5, "RPBE": -1.65, "PBEsol": -1.45}, "initial-state_part_in_r²SCAN_eV": 0.31, "final-state_part_in_r²SCAN_eV": -1.86}], "in_r²SCAN": {"bader_charge_without_and_with_the_hole_e": [-0.17, -1.3], "range_of_the_like_atoms'_initial-state_shifts_from_this_one_eV": [-0.05, 0.03]}}], "agreement_of_the_functionals": {"shifts_whose_sign_they_agree_on": 6, "shifts_whose_sign_they_disagree_on": 0, "their_mean_span": "0.17 eV, or 16% of the shifts' mean size"}, "structure": {"about": "In Å. The atoms with lines are numbered.", "atoms": ["C1 0.00 0.00 0.00", "C2 -0.18 -1.29 -0.55", "C3 3.01 0.64 4.14", "C4 0.55 -5.54 3.18", "C5 3.79 0.62 2.83", "C6 1.33 0.40 -0.23", "La 1.58 -1.70 1.64", "C 0.56 0.31 3.34", "C 1.73 -0.14 4.01", "C 3.88 0.15 5.29", "C 1.47 -1.45 4.48", "C 0.15 -1.81 4.09", "C -0.41 -0.71 3.39", "H 0.44 1.28 2.88", "H 2.74 1.69 4.35", "H 4.69 1.24 2.88", "H 3.19 0.98 1.99", "H 4.13 -0.40 2.61", "H 4.22 -0.87 5.11", "H 4.77 0.78 5.40", "H 3.34 0.16 6.24", "H 2.14 -2.07 5.05", "H -0.35 -2.73 4.33", "H -1.41 -0.65 3.00", "C 1.06 -1.68 -1.12", "C -1.41 -2.15 -0.49", "C -1.27 -3.22 0.60", "C -2.68 -1.34 -0.28", "C 1.99 -0.63 -0.93", "H 1.25 -2.61 -1.64", "H -1.49 -2.67 -1.46", "H -1.23 -2.76 1.59", "H -0.37 -3.83 0.45", "H -2.12 -3.91 0.61", "H -2.80 -0.57 -1.04", "H -2.67 -0.84 0.69", "H -3.56 -1.99 -0.30", "H -0.75 0.58 0.51", "H 1.76 1.36 0.04", "H 3.01 -0.62 -1.28", "C 2.41 -4.37 1.10", "C 2.60 -4.23 2.50", "C 1.92 -5.02 3.59", "C 2.82 -6.18 4.04", "C 3.67 -3.32 2.68", "C 4.13 -2.91 1.41", "C 3.36 -3.57 0.43", "H 1.70 -5.02 0.62", "H 1.79 -4.36 4.46", "H 0.63 -6.25 2.35", "H -0.12 -4.73 2.87", "H 0.07 -6.06 4.01", "H 3.79 -5.83 4.36", "H 2.36 -6.74 4.86", "H 2.98 -6.87 3.20", "H 4.08 -3.02 3.64", "H 4.96 -2.24 1.22", "H 3.47 -3.47 -0.63"]}, "run_times": ["the ground state of a molecule in VASP, in PBEsol and then RPBE and then r²SCAN and then HSE06 (58 atoms): 1,166 s on 16 vCPUs (AMD EPYC).", "a core hole of a molecule in VASP, in PBEsol and then RPBE and then r²SCAN and then HSE06, 6 runs (58 atoms): 626 to 1,119 s each on 16 vCPUs (AMD EPYC, Intel Xeon)."]}